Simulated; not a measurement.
{"formula": "LaCuTeS", "space_group": "P2_1/c", "property": "surface energy and band edges", "of": {"face": "(0 1 0)", "termination": "La, with Te at 0.62 Å beneath it as cut"}, "method": {"name": "r²SCAN on a slab, with HSE06 for the band edges that are marked so", "program": "dft", "known_error": "In our tests on ten faces, ionisation energies were on average 0.4 eV off in HSE06 and 0.8 in r²SCAN, and up to 1.1 and 1.7 too low (MgO), and seven faces' affinities 0.3 and 0.4 eV off on average, and up to 0.9 and 1.2; the surface energy is untested."}, "notes": ["Those differ slightly, which adds to the error of any difference between the runs, and can by itself fail a check.", "The slab is bare and stoichiometric. A learned potential (PET-OMat) chose its cut and starting positions, from which r²SCAN relaxed it, with its middle held. A reconstruction may have been missed.", "The remaining notes are on the crystal's structure and ground state.", "r²SCAN puts Cu's and Ag's filled d levels too high, so such a compound's gap is typically 0.6 to 1.1 eV too narrow, and can close.", "With spin–orbit coupling a gap in r²SCAN is usually too narrow, so it needn't be nearer the real one than the gap without."], "caution": "Some of these results are doubtful; see the notes after them.", "values": {"surface_energy_J_per_m2": 0.83, "ionisation_energy_eV": 3.17, "electron_affinity_eV": 2.48, "ionisation_energy_hse06_eV": 3.48, "electron_affinity_hse06_eV": 2.41, "gap_at_face_eV": 0.68, "tensile_surface_stress_averaged_over_directions_N_per_m": -0.6, "outer_atoms_move_out_from_slab_middle_A": {"La": -0.52}}, "structure": {"cell": {"a": 6.514, "b": 7.792, "c": 7.512, "beta": 94.69}, "sites": [["La", "4e", 0.1428, 0.0292, 0.2765], ["Cu", "4e", 0.4289, 0.6541, 0.4564], ["Te", "4e", 0.3805, 0.1088, 0.7228], ["S", "4e", 0.0948, 0.7277, 0.4999]], "relaxed_in": "r²SCAN", "starting_structure": "a measured one from the Crystallography Open Database", "slab": {"atoms": 48, "thickness_A": 23.4, "surface_cell": {"a": 6.51, "b": 7.51, "gamma": 94.7}}}, "ground_state": {"method": "r²SCAN", "program": "dft", "energy_above_hull_meV_per_atom": 0, "magnetic_order": "none"}, "notes_on_the_results": {"notes": ["Relaxing moves Cu atoms by up to 1.5 Å, so the values are of a face that has rearranged, and may no longer end as it was cut.", "The cut breaks 8.2 La–S (2.88 to 2.92 Å), 8.2 La–Te (3.29 to 3.57 Å) and 4.1 Cu–Te (2.70 Å) bonds per nm², besides 4.1 La–Cu (3.47 Å), 2.1 Cu–Cu (2.64 Å) and 2.1 La–La (4.00 Å) contacts, for the two new faces together.", "The values leave out spin–orbit coupling, which takes the crystal's gap from 0.68 to 0.54 eV, and can move both band edges.", "Another cut of this face gives 0.77 J/m²."]}, "run_times": {"this_property": ["The learned potential PET-OMat, first guess at the structure, which DFT may not use (16 atoms): 11 s on 4 vCPUs (AMD EPYC).", "The learned potential PET-OMat, screening and relaxations of candidate slabs, 3 runs (at most 128 atoms): from 73 s (1 face) to 7.6 min (14 faces) on 16 vCPUs (AMD EPYC), summing to 10 min.", "r²SCAN relaxation in a fixed cell, 10 runs (cell with vacuum): from 36 s (32 atoms, 12 k-points, 5 steps) to 2.3 min (80 atoms, 9 k-points, 7 steps) on 16 vCPUs (AMD EPYC), summing to 9.4 min.", "r²SCAN single point, 16 runs: from 9 s (16 atoms, 100 k-points) to 66 s (80 atoms, 9 k-points, cell with vacuum) on 16 vCPUs (AMD EPYC), summing to 7.2 min.", "r²SCAN single point, 2 runs: 35 s (16 atoms, 72 k-points) and 41 s (32 atoms, 9 k-points, cell with vacuum) on 4 vCPUs (AMD EPYC).", "r²SCAN single point with band energies, 5 runs (cell with vacuum): from 58 s (48 atoms, 15 k-points, bands at 17 k-points) to 3.0 min (80 atoms, 9 k-points, bands at 14 k-points) on 16 vCPUs (AMD EPYC), summing to 8.3 min.", "r²SCAN single point with band energies, 2 runs (16 atoms, bands at 1 k-point): 26 s (48 k-points) and 26 s (54 k-points) on 4 vCPUs (AMD EPYC).", "HSE06 single point (16 atoms, 48 k-points): 30 s on 32 vCPUs (AMD EPYC).", "HSE06 single point (16 atoms, 48 k-points): 2.9 min on 32 vCPUs (AMD EPYC).", "HSE06 single point, 5 runs (cell with vacuum): from 76 s (32 atoms, 9 k-points) to 2.2 min (32 atoms, 6 k-points) on 16 vCPUs (AMD EPYC), summing to 9.3 min.", "Together these used 14 vCPU-hours.", "These runs were for 5 cuts of its faces together."]}}